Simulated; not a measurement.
{"formula": "NH4InBr3", "space_group": "P-1", "property": "Bader charges", "method": {"name": "r²SCAN+rVV10, with Bader's analysis of the density", "program": "our DFT code", "known_error": "In our tests on over 100 crystals, our DFT code's and VASP's mean charges of an element differed by 0.01 e in the median, and by about 0.3 e at most, in perchlorates, where our DFT code's match a calculation with all the electrons."}, "notes": ["Sites are numbered by element in the order of the structure's list, and are given only where an element's atoms differ by 0.05 e or more.", "A Bader charge is not an oxidation state: in a salt it's usually smaller, and in an alloy it also counts how the atoms share the space.", "Our own script averages the atoms' charges, and gives any maximum of the density on a bond between two like atoms of a non-metal or metalloid to those atoms.", "The remaining notes are on the crystal's structure and ground state.", "The gap in r²SCAN+rVV10 is typically 20 to 30% too narrow, by our tests."], "values": {"mean_charges_e": {"N": -1.15, "H": 0.49, "In": 1.12, "Br": -0.64}, "charges_of_unlike_sites_e": {"In1": 0.72, "In2": 1.52}, "mean_basin_volumes_Å3": {"N": 16.2, "H": 3.2, "In": 23.6, "Br": 38.5}}, "structure": {"cell": {"a": 7.507, "b": 7.904, "c": 12.682, "alpha": 98.03, "beta": 90.11, "gamma": 90.98}, "sites": [["N", "2i", 0.2344, 0.3912, 0.1004], ["N", "2i", 0.2556, 0.7485, 0.4453], ["H", "2i", 0.1498, 0.6647, 0.4278], ["H", "2i", 0.1688, 0.3328, 0.0332], ["H", "2i", 0.1738, 0.3638, 0.1688], ["H", "2i", 0.2112, 0.8654, 0.4793], ["H", "2i", 0.23, 0.5209, 0.1002], ["H", "2i", 0.3225, 0.7605, 0.3757], ["H", "2i", 0.3404, 0.6994, 0.4972], ["H", "2i", 0.3665, 0.3571, 0.0985], ["In", "2i", 0.2609, 0.9307, 0.7508], ["In", "2i", 0.271, 0.4209, 0.7386], ["Br", "2i", 0.0022, 0.5932, 0.6664], ["Br", "2i", 0.0421, 0.2536, 0.8545], ["Br", "2i", 0.2223, 0.1787, 0.5647], ["Br", "2i", 0.3124, 0.6554, 0.9151], ["Br", "2i", 0.4567, 0.7664, 0.2042], ["Br", "2i", 0.4951, 0.3918, 0.3564]], "relaxed_in": "r²SCAN+rVV10", "starting_structure": "a calculated one from the Alexandria database"}, "ground_state": {"method": "r²SCAN+rVV10", "program": "our DFT code", "energy_above_hull_meV_per_atom": 24, "magnetic_order": "none"}, "notes_on_the_results": {"notes": ["The basins leave out 10% of the cell, where the density is under 0.001 electrons per bohr³.", "The remaining notes are on the crystal's structure and ground state.", "The crystal's relaxation began in space group P1 with 36 atoms in the primitive cell, and ended within 0.03 Å of the higher symmetry of space group P-1."]}, "run_times": {"this_property": ["Our DFT code, r²SCAN+rVV10 single point with Bader charges (36 atoms, 60 k-points): 31 s on 16 vCPUs (AMD EPYC)."]}}